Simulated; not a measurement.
{"material": "monolayer GaTe on Ti₂CCl₂", "family": "contacts to monolayer semiconductors", "design": {"channel": "GaTe", "contact": "Ti2CCl2", "face": null}, "system": "monolayer GaTe on Ti₂CCl₂", "channel": "GaTe", "contact": "Ti₂CCl₂", "contact_structure": "chlorine-ended MXene", "contact_face": "(0001)", "method": "One unstrained sheet on a slab of the contact, relaxed in r²SCAN+rVV10 by our DFT code, with 0.1 eV of Gaussian smearing, from a structure that the learned potential PET-MAD had chosen and relaxed. The free sheet's HSE06 band edges, with spin–orbit shifts from r²SCAN in VASP, are placed by the electrostatic potential at the sheet's innermost atoms. The values are the cells' weighted mean.", "check_against_measurements": {"summary": "Against published spectra of 18 monolayers on clean conductors (such as those of Bruix et al.), hole barriers were 0.20 eV off (root mean square, and 0.64 at worst), and the change from one channel to another 0.13 eV off, while three monolayer transistors' electron barriers (Xing et al. and Liu et al.) were 0.16 to 0.63 eV under the calculated ones. The change from one contact to another is much less sure: in those spectra it was 0.23 eV off, no better than predicting no change (0.20), and in devices, mostly of thicker flakes that were calculated as one sheet, it was 0.34 eV off against 0.42, a gain that rests on one laboratory's series, with only 5 of 14 large calculated changes measured at half their size or more. One more measured contact gave no result, as its relaxation didn't settle. A later comparison, with one spectrum each of MoSSe, WSSe, PtTe₂, phosphorene, arsenene and PbI₂ (such as that of Sakano et al.), was worse: their hole barriers were 0.38 eV off (0.73 for phosphorene), and a change of channel 0.41 eV, against 0.73 for predicting none. Beyond those, only the dichalcogenides of Mo and W, PtSe₂, InSe and GaSe were compared. The other properties, the metallic compounds and most of the other contacts weren't.", "properties": {"electron barrier": {"bar": "missed, with an error of 0.23 eV in a change of contact in spectra, against 0.20 for predicting no change, though it met the bar in devices and, over all the spectra, for a change of channel", "least_change_taken_as_resolved": "0.45 eV"}, "hole barrier": {"bar": "missed, with an error of 0.23 eV in a change of contact in spectra, against 0.20 for predicting no change, though it met the bar in devices and, over all the spectra, for a change of channel", "least_change_taken_as_resolved": "0.45 eV"}}, "failed": {"a barrier's change between two contacts, against spectra": "an error in a change of 0.23 eV, against a bar of 0.40 and 0.20 for predicting no change, though it beat that against devices"}}, "limits": "This is an ideal, clean and static contact to an undoped sheet, unlike a metal that is evaporated straight onto one. The free sheet's edges are moved rigidly, which leaves out the contact's screening of the gap and the mixing of their states. Barriers read from transistors can be far lower. Only pure Fe, Co and Ni have spin, and no charge density wave is looked for, though a contact's free top layer can relax into one. The sheet can shift one thin slab's work function by up to about 0.3 eV.", "definitions": "The electron barrier is the sheet's conduction edge less the Fermi level, and the hole barrier the Fermi level less its valence edge. The spacing is between the two facing planes of atoms. The work of separation parts the two without letting either relax.", "free_sheet": {"structure": "GaSe type", "lattice_A": [4.064, 4.064], "ionisation_energy_eV": 5.626, "electron_affinity_eV": 3.504}, "values": {"electron_barrier_eV": 0.911, "hole_barrier_eV": 1.212, "work_function_of_slab_underside_eV": 4.369, "vacuum_level_change_on_adding_sheet_eV": 0.048, "rigid_work_of_separation_J_per_m2": 0.227, "spacing_between_outer_planes_A": 3.64}, "cells": [{"contact_thickness": "2 layers", "contact_strains": [-0.0445, -0.0445], "area_A2": 57.21, "weight": 1, "values": {"electron_barrier_eV": 0.911, "hole_barrier_eV": 1.212, "work_function_of_slab_underside_eV": 4.369, "vacuum_level_change_on_adding_sheet_eV": 0.048, "rigid_work_of_separation_J_per_m2": 0.227, "spacing_between_outer_planes_A": 3.64}, "largest_force_eV_per_A": 0.009, "structure_from_learned_potential": {"cell_A": [[8.128, 0.0, 0.0], [-4.064, 7.039, 0.0], [0.0, 0.0, 37.144]], "symbols": ["Ga", "Ga", "Te", "Te", "Ga", "Ga", "Te", "Te", "Ga", "Ga", "Te", "Te", "Ga", "Ga", "Te", "Te", "Cl", "Cl", "Cl", "Cl", "Cl", "Cl", "Cl", "Ti", "Ti", "Ti", "Ti", "Ti", "Ti", "Ti", "C", "C", "C", "C", "C", "C", "C", "Ti", "Ti", "Ti", "Ti", "Ti", "Ti", "Ti", "Cl", "Cl", "Cl", "Cl", "Cl", "Cl", "Cl", "Cl", "Cl", "Cl", "Cl", "Cl", "Cl", "Cl", "Ti", "Ti", "Ti", "Ti", "Ti", "Ti", "Ti", "C", "C", "C", "C", "C", "C", "C", "Ti", "Ti", "Ti", "Ti", "Ti", "Ti", "Ti", "Cl", "Cl", "Cl", "Cl", "Cl", "Cl", "Cl"], "positions_A": [[-0.306, 0.833, 28.872], [-0.3, 0.826, 26.447], [-0.313, 3.179, 30.141], [-0.319, 3.172, 25.178], [-2.354, 4.344, 28.871], [-2.353, 4.337, 26.447], [-2.342, 6.69, 30.144], [-2.34, 6.681, 25.175], [3.758, 0.814, 28.872], [3.76, 0.804, 26.446], [3.748, 3.163, 30.141], [3.755, 3.146, 25.178], [1.721, 4.343, 28.863], [1.724, 4.335, 26.436], [1.731, 6.687, 30.141], [1.74, 6.688, 25.178], [-0.002, 0.003, 21.638], [2.908, 1.006, 21.637], [0.591, 3.016, 21.615], [-1.741, 5.023, 21.638], [5.807, 2.011, 21.64], [3.481, 4.03, 21.616], [1.157, 6.026, 21.614], [4.647, 5.368, 19.921], [-0.582, 6.371, 19.921], [1.165, 1.341, 19.921], [-1.161, 3.354, 19.923], [6.388, 0.339, 19.922], [4.067, 2.348, 19.923], [1.744, 4.36, 19.911], [-2.321, 6.705, 18.772], [4.646, 0.671, 18.775], [2.325, 2.681, 18.772], [-0.001, 4.693, 18.772], [-0.579, 1.677, 18.775], [5.226, 3.688, 18.775], [2.904, 5.701, 18.772], [-0.0, 0.004, 17.624], [2.903, 1.008, 17.624], [0.58, 3.018, 17.623], [-1.743, 5.03, 17.624], [5.805, 2.014, 17.626], [3.484, 4.025, 17.624], [1.16, 6.037, 17.623], [4.644, 5.363, 15.921], [-0.581, 6.368, 15.921], [1.161, 1.341, 15.921], [-1.161, 3.352, 15.921], [6.386, 0.335, 15.921], [4.064, 2.346, 15.921], [1.742, 4.357, 15.921], [0.0, 0.0, 12.71], [2.903, 1.006, 12.71], [0.58, 3.017, 12.71], [-1.742, 5.028, 12.71], [5.806, 2.011, 12.71], [3.483, 4.022, 12.71], [1.161, 6.033, 12.71], [4.644, 5.363, 11.004], [-0.581, 6.368, 11.004], [1.161, 1.341, 11.004], [-1.161, 3.352, 11.004], [6.386, 0.335, 11.004], [4.064, 2.346, 11.004], [1.742, 4.357, 11.004], [-2.322, 6.704, 9.855], [4.644, 0.67, 9.855], [2.322, 2.681, 9.855], [0.0, 4.692, 9.855], [-0.58, 1.676, 9.855], [5.225, 3.687, 9.855], [2.903, 5.698, 9.855], [0.0, 0.0, 8.706], [2.903, 1.006, 8.706], [0.58, 3.017, 8.706], [-1.742, 5.028, 8.706], [5.806, 2.011, 8.706], [3.483, 4.022, 8.706], [1.161, 6.033, 8.706], [4.644, 5.363, 7.0], [-0.581, 6.368, 7.0], [1.161, 1.341, 7.0], [-1.161, 3.352, 7.0], [6.386, 0.335, 7.0], [4.064, 2.346, 7.0], [1.742, 4.357, 7.0]]}, "structure_after_dft": {"cell_A": [[8.128, 0.0, 0.0], [-4.064, 7.039, 0.0], [0.0, 0.0, 37.144]], "symbols": ["Ga", "Ga", "Te", "Te", "Ga", "Ga", "Te", "Te", "Ga", "Ga", "Te", "Te", "Ga", "Ga", "Te", "Te", "Cl", "Cl", "Cl", "Cl", "Cl", "Cl", "Cl", "Ti", "Ti", "Ti", "Ti", "Ti", "Ti", "Ti", "C", "C", "C", "C", "C", "C", "C", "Ti", "Ti", "Ti", "Ti", "Ti", "Ti", "Ti", "Cl", "Cl", "Cl", "Cl", "Cl", "Cl", "Cl", "Cl", "Cl", "Cl", "Cl", "Cl", "Cl", "Cl", "Ti", "Ti", "Ti", "Ti", "Ti", "Ti", "Ti", "C", "C", "C", "C", "C", "C", "C", "Ti", "Ti", "Ti", "Ti", "Ti", "Ti", "Ti", "Cl", "Cl", "Cl", "Cl", "Cl", "Cl", "Cl"], "positions_A": [[-0.306, 0.82, 28.882], [-0.303, 0.823, 26.456], [-0.313, 3.168, 30.138], [-0.321, 3.17, 25.194], [-2.348, 4.34, 28.882], [-2.352, 4.341, 26.455], [-2.343, 6.683, 30.148], [-2.343, 6.683, 25.184], [3.752, 0.812, 28.882], [3.753, 0.809, 26.456], [3.75, 3.161, 30.138], [3.752, 3.152, 25.194], [1.72, 4.336, 28.875], [1.72, 4.336, 26.448], [1.724, 6.682, 30.138], [1.731, 6.689, 25.196], [-0.002, 0.001, 21.558], [2.904, 1.007, 21.558], [0.586, 3.016, 21.542], [-1.741, 5.025, 21.558], [5.805, 2.011, 21.562], [3.481, 4.028, 21.543], [1.157, 6.029, 21.542], [4.645, 5.364, 19.841], [-0.582, 6.368, 19.841], [1.162, 1.34, 19.841], [-1.161, 3.351, 19.842], [6.386, 0.336, 19.842], [4.064, 2.346, 19.843], [1.742, 4.357, 19.835], [-2.322, 6.704, 18.716], [4.644, 0.67, 18.718], [2.323, 2.68, 18.716], [-0.002, 4.692, 18.716], [-0.58, 1.676, 18.718], [5.225, 3.687, 18.718], [2.903, 5.699, 18.716], [0.0, 0.001, 17.593], [2.903, 1.005, 17.593], [0.58, 3.016, 17.592], [-1.742, 5.027, 17.593], [5.805, 2.011, 17.594], [3.484, 4.022, 17.592], [1.161, 6.033, 17.592], [4.644, 5.363, 15.883], [-0.581, 6.368, 15.883], [1.161, 1.341, 15.883], [-1.161, 3.352, 15.883], [6.386, 0.335, 15.883], [4.064, 2.346, 15.883], [1.742, 4.357, 15.883], [0.0, 0.0, 12.739], [2.903, 1.006, 12.739], [0.58, 3.017, 12.739], [-1.742, 5.028, 12.739], [5.806, 2.011, 12.739], [3.483, 4.022, 12.739], [1.161, 6.033, 12.739], [4.644, 5.363, 11.029], [-0.581, 6.368, 11.029], [1.161, 1.341, 11.029], [-1.161, 3.352, 11.029], [6.386, 0.335, 11.029], [4.064, 2.346, 11.029], [1.742, 4.357, 11.029], [-2.322, 6.704, 9.904], [4.644, 0.67, 9.904], [2.322, 2.681, 9.904], [0.0, 4.692, 9.904], [-0.58, 1.676, 9.904], [5.225, 3.687, 9.904], [2.903, 5.698, 9.904], [0.0, 0.0, 8.78], [2.903, 1.006, 8.78], [0.58, 3.017, 8.78], [-1.742, 5.028, 8.78], [5.806, 2.011, 8.78], [3.483, 4.022, 8.78], [1.161, 6.033, 8.78], [4.644, 5.363, 7.07], [-0.581, 6.368, 7.07], [1.161, 1.341, 7.07], [-1.161, 3.352, 7.07], [6.386, 0.335, 7.07], [4.064, 2.346, 7.07], [1.742, 4.357, 7.07]]}}], "run_times": ["starting structure from the learned potential PET-MAD (86 atoms): 36 s on 16 vCPUs (AMD EPYC).", "r²SCAN+rVV10 relaxation in our DFT code (86 atoms): 341 s on 16 vCPUs (AMD EPYC).", "r²SCAN+rVV10 single point in our DFT code (86 atoms): 276 s on 60 vCPUs (AMD EPYC).", "r²SCAN+rVV10 single points on the whole and its two parts in our DFT code (86 atoms): 119 s on 16 vCPUs (AMD EPYC)."]}